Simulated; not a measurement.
{"material": "amorphous Hf₆₃Zr₂₇Y₁₀ oxide", "nominal_atomic_percent": {"Hf": 21.36, "O": 66.1, "Y": 3.39, "Zr": 9.15}, "how_its_cells_were_made": "The learned potential PET-MAD-S 1.6 cooled 6 melts of about 101 atoms (starting temperature 4300 to 4500 K) at 95 to 99 K/ps, with its pressure corrected to DFT's, to 45% of their starting temperature, and then to 300 K in a few ps. VASP, in r²SCAN+rVV10 without spin, then relaxed each glass's atoms and volume at 0 K. Springs kept the hot anions from pairing. So fast a quench leaves more disorder than a real glass has, and the composition may really crystallise or unmix.", "cells": 6, "density": {"method": "The volume that VASP's r²SCAN+rVV10 gave after the learned potential's quench.", "known_error": "It was 4% from the measured density (root mean square) in 45 oxide glasses and dense films.", "g_per_cm3": 7.98}, "thermal_conductivity": {"method": "Calculated by the harmonic theory of Allen and Feldman, in r²SCAN+rVV10 without spin, by our plane-wave PAW DFT code. That relaxed each cell's atoms again at its volume, to 0.003 eV/Å, and found its force constants by perturbation theory, at 500 eV and Γ. They were interpolated to 4×4×4 wavevectors, with the long-ranged forces of the Born charges. A mode's diffusivity sums its couplings to the others by the heat flux, and we gave that sum's delta function a Gaussian's standard deviation of 1.1 meV, which is four spacings of the lower half of the modes. The modes have Bose–Einstein statistics, and the structure is frozen at every temperature. Anharmonicity, the long free paths of sound waves, any electrons' heat and a film's interfaces are left out.", "known_error": "It usually reads low, and it failed its check on films. For about 55 bulk oxide glasses at room temperature, it gave a median 0.8 of the measured value, and 0.65 to 1.1 for eight in ten. About a quarter of those were measured as diffusivities, which we multiplied by our own heat capacities. For 19 oxide and nitride films the median was 0.8 too, but that range was 0.5 to 1.6, and it predicted the changes between one laboratory's films no better than assuming none. In–Zn and In–Ga–Zn oxides read 0.45 to 0.75, and no oxide of Hf or Zr could be checked. Other temperatures are nearly unchecked, and the cold values can be much lower still, as Si₃N₄'s was at 100 K.", "numerical_tests": "In tests on three to fourteen oxide cells each, other k-points, a higher cutoff or HSE06 moved the value at 300 K by under 2%. Twice the atoms moved Al₂O₃'s by 2%, and SiO₂'s by −1 ± 8%. VASP's force constants, with our own sum, agreed within 3% in two cells.", "cautions": ["Some of these results are doubtful; see the notes after them."], "at_300_k_w_per_m_k": 0.892, "its_standard_error_over_the_cells": 0.02, "by_cell_at_300_k_w_per_m_k": {"1": 0.963, "2": 0.858, "3": 0.862, "4": 0.829, "5": 0.955, "6": 0.882}, "thermal_diffusivity_at_300_k_mm2_per_s": 0.353, "by_temperature_w_per_m_k": {"100 K": 0.44, "150 K": 0.611, "200 K": 0.738, "250 K": 0.828, "300 K": 0.892, "400 K": 0.971, "500 K": 1.01, "600 K": 1.04}, "notes_on_the_results": {"cautions": ["In cell 2, the Bragg reflections are near or over our limit for a glass, so there may be some crystalline order.", "In cells 1, 2 and 4, some interpolated modes away from Γ are imaginary, and are left out."]}}, "minimum_thermal_conductivity": {"method": "Cahill and Pohl's formula, for comparison, with the speeds of sound from Voigt's averages of VASP's r²SCAN+rVV10 elastic constants. For those a learned potential proposed how the ions follow a strain.", "known_error": "For about 75 oxides and nitrides, the value at 300 K was a median 1.0 times the measured one, and 0.7 to 1.6 for eight in ten. Such cells' Young's moduli average about a fifth under the measured ones, so the speeds are probably a tenth low.", "longitudinal_and_transverse_speeds_km_per_s": [4.97, 2.65], "at_300_k_w_per_m_k": 0.95, "at_high_temperature_w_per_m_k": 1.1}, "thermodynamics": {"method": "Our harmonic sums over the same r²SCAN+rVV10 modes of our DFT code, at constant volume.", "known_error": "They weren't checked against measurements. They leave out anharmonicity, expansion, the glass transition and the configurational entropy.", "heat_capacity_j_per_g_k": {"100 K": 0.132, "150 K": 0.198, "200 K": 0.25, "250 K": 0.289, "300 K": 0.317, "400 K": 0.352, "500 K": 0.372, "600 K": 0.384}, "vibrational_entropy_at_300_k_j_per_k_and_mole_of_atoms": 20.2, "zero_point_energy_mev_per_atom": 66.7}, "vibrations": {"method": "Our sums over the same harmonic r²SCAN+rVV10 modes and Allen–Feldman diffusivities of our DFT code, with the cells pooled. A participation ratio is 1 where all atoms share a mode's energy equally.", "known_error": "They weren't checked against measurements. In four cells of various glasses, VASP's wavenumbers agreed within about 5 cm⁻¹ (root mean square). So small a cell describes the lowest band poorly, and overstates a localised mode's participation ratio.", "columns": ["per cent of the modes", "their mean diffusivity in mm²/s", "per cent of the conductivity at 300 K", "their mean participation ratio at Γ", "per cent of the infrared intensity at Γ, by the Born charges of every cell"], "by_wavenumber_per_cm": {"0 to 50": [1.8, 0.915, 6.0, 0.18, 0.2], "50 to 100": [7.6, 0.498, 13.9, 0.23, 0.8], "100 to 150": [10.0, 0.41, 14.8, 0.27, 1.6], "150 to 200": [9.0, 0.375, 11.8, 0.34, 3.6], "200 to 250": [8.4, 0.307, 8.7, 0.38, 7.7], "250 to 300": [7.9, 0.295, 7.5, 0.38, 12.7], "300 to 350": [7.2, 0.3, 6.6, 0.38, 15.6], "350 to 400": [6.9, 0.319, 6.3, 0.35, 15.6], "400 to 450": [7.1, 0.33, 6.2, 0.34, 11.6], "450 to 500": [7.1, 0.314, 5.5, 0.34, 9.6], "500 to 550": [7.0, 0.286, 4.5, 0.32, 7.7], "550 to 600": [5.8, 0.28, 3.3, 0.3, 5.6], "600 to 650": [3.6, 0.238, 1.6, 0.26, 2.3], "650 to 700": [3.5, 0.259, 1.5, 0.28, 1.4], "700 to 750": [3.2, 0.235, 1.1, 0.23, 1.5], "750 to 800": [2.5, 0.141, 0.5, 0.12, 1.3], "800 to 850": [1.4, 0.099, 0.2, 0.07, 1.1], "850 to 900": [0.1, 0.036, 0.0, 0.02, 0.1]}}, "dielectric_response": {"method": "Perturbation theory in r²SCAN+rVV10 by our DFT code, on a shifted 2×2×2 mesh, with the ions' part from the harmonic modes at Γ. One soft mode can dominate that part in a cell, so these are medians over every cell.", "known_error": "These weren't themselves checked against measurements. In 356 oxide cells both constants were a median 2% above those of a method in VASP, whose static constant erred by about 25% against measured oxides. That one was 1.6 to 1.8 times too high for five of nine films with much La or Zr, and only 0.4 to 0.6 of the four highest measured constants, those of Nb₂O₅, SrTa₂O₆, LaLuO₃ and a bismuth borate.", "electronic_dielectric_constant": 4.43, "static_dielectric_constant": 21.5, "mean_born_charges_e": {"Hf": 5.05, "O": -2.54, "Y": 3.97, "Zr": 5.12}}, "run_times": ["r²SCAN+rVV10 relaxation, perturbation theory with a field and Allen–Feldman sums in our DFT code, 6 runs (100 to 103 atoms): 758 to 913 s each on 16 vCPUs (AMD EPYC)."]}